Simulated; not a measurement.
{"title": "On fluorinated β-Ga₂O₃(010), with 11.6 F per nm², one Ga atom takes 2 CH₃CN", "sort": "ligand addition", "process": "A model of a step in thermal atomic layer etching. Materials and reagents are varied systematically, so this pair needn't be a known or workable etch.", "surface": "fluorinated β-Ga₂O₃(010), with 11.6 F per nm². The reacting atom is one of the top Ga atoms, chosen for its bonds to F. It starts with 3 F and 2 O as neighbours, of which no F is terminal.", "notation": "Each energy is that of its equation's right side less the left, so it's negative where energy is released. What isn't in square brackets is a gas.", "series": [{"series": "On fluorides and fluorinated surfaces, a metal atom takes 2 CH₃CN", "what_changes": "the surface", "here": "fluorinated β-Ga₂O₃(010), with 11.6 F per nm²"}, {"series": "On fluorinated β-Ga₂O₃(010), with 11.6 F per nm², one Ga atom takes 2 of a neutral base", "what_changes": "the ligand", "here": "CH₃CN"}, {"series": "On fluorinated β-Ga₂O₃(010), with 11.6 F per nm², one Ga atom takes one CH₃CN after another", "what_changes": "their number", "here": 2}], "method": {"slab": "The slab was cut from the bulk crystal, with 6 planes, of which the lowest 2 are held. Some of the top layer's O were each exchanged for two F, at places that were sought with the learned potential PET-MAD and ranked in r²SCAN+rVV10. Its back has the same ending, which is held too. For this record DFT relaxed all but the 48 held atoms of the slab's 136 (Ga₄₈O₅₆F₃₂), in a periodic cell of 11.59 by 12.21 Å at 104° (1.37 nm²) that is 30 Å high.", "dft": "Plane-wave PAW DFT in our DFT code, with a cutoff of 570 eV (around which the plane waves fade out), the Γ point alone, Gaussian smearing of 0.02 eV and a dipole correction. Each gas is one molecule in a box, at the same cutoff. Structures were converged on r²SCAN+rVV10's own forces, to 0.03 eV/Å unless a doubt says otherwise, by our optimiser, in which a learned potential only chooses the next point. Each energy is then a single point with a search for lower electronic states, magnetic ones included. The values in HSE06-D3(BJ), rev-vdW-DF2, RPBE and ωB97M-V are such single points on r²SCAN+rVV10's structures, and not those methods' own minima or saddles. RPBE has no dispersion term, so can put a state that dispersion binds, as it does a large adsorbed molecule, far too high.", "search": "Each changed surface was searched with the potential PET-MAD-S 1.6, learned from r²SCAN without spin, with D3(BJ) added, in 144 to 624 relaxations from random starts, short hot dynamics, ligands placed anew and hops of anions. Only forms in which every ligand is whole and bonded to the reacting atom, and no other metal atom has moved by over 1.6 Å, were counted. Those counts include a deeper search, from new starts and with more moves of anions, for the surface with 2 CH₃CN on its Ga atom and the surface without its Ga atom and 3 F. The vacancy was also searched without the limit on moves. Molecules' shapes and spins were searched with the learned potential OrbMol-v2. DFT relaxed the lowest one or few of each, and its own lowest is given. A lower form may exist."}, "known_errors": ["This sort of step hasn't been checked against measurements on surfaces.", "A search with twice the effort and another seed led DFT to a form of one of the changed surfaces over 0.1 eV lower in 11 of 46 repeated cases (by up to 1.33 eV). Those repeats were made without any deeper search. On halides, slabs with 1.5 to 2.1 times the atoms changed 12 cases' energies by 0.076 eV on average (2.1% of their mean size), and by at most 0.22. VASP, on the same structures and where it found the same total moments, changed 26 cases' energies by 0.035 eV on average (1.3% of their mean size), and by at most 0.18. A finer k-mesh changed 24 cases' energies by 0.007 eV on average (0.2% of their mean size), and by at most 0.08.", "With two or more ligands on the atom, one search alone can miss a far lower form. ", "Molecules and crystals passed our check of the changes between like cases, against measured or tabulated enthalpies, which include the vibrations that these energies lack. r²SCAN+rVV10's mean errors, with their shares of the enthalpies' mean size, were 0.17 eV (5%) for 19 sublimations of halides, 0.10 eV (9%) for 13 gaseous dimers and adducts, 0.31 eV (33%) for 9 gas reactions that each exchange two to four F for Cl (half of it from InF₃ alone) and 0.33 eV (35%) for 4 reactions that form gaseous acetylacetonates. In the first two groups its values mostly lie above the enthalpies. On r²SCAN+rVV10's structures the four shares were 4, 8, 50 and 52% in HSE06-D3(BJ); 11, 10, 39 and 46% in rev-vdW-DF2; 43, 42, 41 and 53% in RPBE; 4, 5, 35 and 24% in ωB97M-V.", "Energies are electronic ones, extrapolated to no smearing, with no zero-point, thermal or entropy terms and no spin–orbit coupling. They hold for this slab and coverage, and the slab's size wasn't varied for this case.", "These are differences between minima. No barrier was calculated, nor any decomposition of the ligands, and each gas is the one written molecule, though some would condense or form larger ones."], "values": [{"quantity": "energy to take up the last ligand", "definition": "[the surface with 1 CH₃CN on its Ga atom] + CH₃CN → [the surface with 2 CH₃CN on its Ga atom]", "eV": {"r²SCAN+rVV10": -0.39, "HSE06-D3(BJ)": -0.33, "rev-vdW-DF2": -0.18, "RPBE": 0.7, "ωB97M-V": -0.3}, "agreement": "The 4 methods with dispersion agree on the sign, and span 0.21 eV, or 54% of r²SCAN+rVV10's value. RPBE, without dispersion, has the opposite sign to r²SCAN+rVV10."}, {"quantity": "energy for the atom to leave with its ligands", "definition": "[the surface with 2 CH₃CN on its Ga atom] → [the surface without its Ga atom and 3 F] + GaF₃(CH₃CN)₂", "eV": {"r²SCAN+rVV10": 5.19, "HSE06-D3(BJ)": 4.61, "rev-vdW-DF2": 4.07, "RPBE": 1.22, "ωB97M-V": 5.07}, "agreement": "The 4 methods with dispersion agree on the sign, and span 1.12 eV, or 22% of r²SCAN+rVV10's value. RPBE, without dispersion, has the same sign as r²SCAN+rVV10."}, {"quantity": "energy for the atom to leave as its plain halide", "definition": "[the starting surface] → [the surface without its Ga atom and 3 F] + GaF₃", "eV": {"r²SCAN+rVV10": 4.97, "HSE06-D3(BJ)": 4.35, "rev-vdW-DF2": 3.98, "RPBE": 2.21, "ωB97M-V": 4.9}, "agreement": "The 4 methods with dispersion agree on the sign, and span 0.99 eV, or 20% of r²SCAN+rVV10's value. RPBE, without dispersion, has the same sign as r²SCAN+rVV10."}, {"quantity": "energy of the whole removal from this site", "definition": "[the starting surface] + 2 CH₃CN → [the surface without its Ga atom and 3 F] + GaF₃(CH₃CN)₂", "eV": {"r²SCAN+rVV10": 3.25, "HSE06-D3(BJ)": 2.77, "rev-vdW-DF2": 2.55, "RPBE": 1.2, "ωB97M-V": 3.3}, "agreement": "The 4 methods with dispersion agree on the sign, and span 0.75 eV, or 23% of r²SCAN+rVV10's value. RPBE, without dispersion, has the same sign as r²SCAN+rVV10."}, {"quantity": "energy of the vacancy's healing", "definition": "[the surface without its Ga atom and 3 F] → [the surface without its Ga atom and 3 F, with its other metal atoms free to change sites]", "eV": {"r²SCAN+rVV10": -1.22, "HSE06-D3(BJ)": -1.05, "rev-vdW-DF2": -0.94, "RPBE": -0.64, "ωB97M-V": -1.12}, "agreement": "The 4 methods with dispersion agree on the sign, and span 0.28 eV, or 23% of r²SCAN+rVV10's value. RPBE, without dispersion, has the same sign as r²SCAN+rVV10."}], "notes": ["In the search for the surface with 2 CH₃CN on its Ga atom, the learned potential met a form 0.78 eV below its own lowest, in which a ligand was no longer bonded to the reacting atom, and which DFT didn't calculate. That form was passed over, so the state may be metastable.", "With 2 CH₃CN, 1 of the surface's own F has gone to a new site, and that state's energy includes this, on which the methods can differ much.", "The energies of leaving and removal are to the vacancy at the atom's own site. Adding the energy of healing gives them once its neighbours have moved."], "states": {"about": "All of these are r²SCAN+rVV10's, unless a key names another method. An atom's number is its place in the cell, and a bonded neighbour is any atom within about 1.3 times the sum of the covalent radii. A slab's gap and edges are those of the whole thin slab at its k-points, surface states and underside included, so they aren't the material's own. Where a molecule has no bound empty level, its LUMO is a state of its box. The dipole is the whole cell's, and is positive where its positive end is on top. Numbers differ from state to state. Positions are those of the reacting atom, its ligands and their bonded neighbours, or of the atoms around a vacancy, with the vacuum along +z.", "each": [{"state": "the starting surface", "formula": "Ga₄₈O₅₆F₃₂", "bonded_neighbours_Å": {"Ga125": "O102 1.85, O116 1.87, F109 1.93, F131 1.94, F129 1.98"}, "bonds_that_tie_it_to_the_surface_Å": {"Ga125": [1.85, 1.87, 1.93, 1.94, 1.98]}, "bader_charges_e": {"Ga125": 2.11}, "gap_eV": {"r²SCAN+rVV10": 3.34, "HSE06-D3(BJ)": 4.58}, "band_edges_from_the_vacuum_eV": {"r²SCAN+rVV10": {"highest_filled": -8.92, "lowest_empty": -5.59}, "HSE06-D3(BJ)": {"highest_filled": -9.83, "lowest_empty": -5.24}}, "dipole_e_Å": 0.0, "positions_Å": "O102 4.33 -0.01 13.62; F109 5.69 2.14 14.81; O116 2.88 2.11 14.84; Ga125 4.26 0.91 15.23; F129 5.79 0.00 16.08; F131 2.89 0.00 16.27"}, {"state": "the surface with 1 CH₃CN on its Ga atom", "formula": "Ga₄₈C₂H₃NO₅₆F₃₂", "other_starts_relaxed_by_dft_lie_higher_by_eV": [0.0, 0.01, 0.02], "bonded_neighbours_Å": {"Ga125": "O116 1.89, O102 1.90, F131 1.97, F109 1.99, F129 2.24, N137 1.98"}, "bonds_that_tie_it_to_the_surface_Å": {"Ga125": [1.89, 1.9, 1.97, 1.99, 2.24]}, "ligands'_bonds_to_metal_atoms_Å": ["CH₃CN: N137–Ga125 1.98"], "rise_from_its_starting_place_Å": 0.17, "bader_charges_e": {"Ga125": 2.1, "N137": -1.39, "sum over the ligands": 0.16}, "gap_eV": {"r²SCAN+rVV10": 3.39, "HSE06-D3(BJ)": 4.63}, "dipole_e_Å": 0.75}, {"state": "the surface with 2 CH₃CN on its Ga atom", "formula": "Ga₄₈C₄H₆N₂O₅₆F₃₂", "other_starts_relaxed_by_dft_lie_higher_by_eV": [0.0, 0.18, 0.24], "bonded_neighbours_Å": {"Ga125": "O116 1.84, O102 1.96, N143 1.96, N137 2.08, F109 2.02, F131 2.07"}, "bonds_that_tie_it_to_the_surface_Å": {"Ga125": [1.84, 1.96, 2.02, 2.07]}, "ligands'_bonds_to_metal_atoms_Å": ["CH₃CN: N137–Ga125 2.08", "CH₃CN: N143–Ga125 1.96"], "rise_from_its_starting_place_Å": 0.21, "bader_charges_e": {"Ga125": 2.09, "N137": -1.4, "N143": -1.44, "sum over the ligands": 0.25}, "gap_eV": {"r²SCAN+rVV10": 3.34, "HSE06-D3(BJ)": 4.6}, "band_edges_from_the_vacuum_eV": {"r²SCAN+rVV10": {"highest_filled": -7.62, "lowest_empty": -4.28}, "HSE06-D3(BJ)": {"highest_filled": -8.56, "lowest_empty": -3.95}}, "dipole_e_Å": 0.91, "positions_Å": "O102 4.26 0.08 13.76; F109 5.81 1.95 14.87; O116 2.79 2.21 14.80; Ga125 4.08 1.07 15.45; F131 2.43 0.17 16.31; N137 4.52 2.37 17.01; C138 4.99 3.32 17.46; C139 5.58 4.52 17.97; H140 5.07 5.38 17.53; H141 5.48 4.56 19.06; H142 6.64 4.54 17.70; N143 4.85 -0.33 16.59; C144 4.84 -1.32 17.17; C145 4.77 -2.58 17.84; H146 5.11 -2.46 18.87; H147 5.45 -3.27 17.34; H148 3.74 -2.96 17.81"}, {"state": "CH₃CN", "formula": "C₂H₃N", "bader_charges_e": {"N1": -1.26}}, {"state": "the surface without its Ga atom and 3 F", "formula": "Ga₄₇O₅₆F₂₉", "other_starts_relaxed_by_dft_lie_higher_by_eV": [0.31], "bonded_neighbours_Å": {"Ga125": "F129 1.74, O103 1.90, O102 1.94, O115 1.96, O113 2.07", "O115": "Ga117 1.78, Ga99 1.89, Ga125 1.96", "O102": "Ga81 1.84, Ga98 1.87, Ga125 1.94", "Ga117": "F131 1.72, F110 1.94, O115 1.78, O90 1.88", "F129": "Ga125 1.74", "F127": "Ga124 1.72", "Ga97": "O112 1.91, O101 1.92, O85 1.93, O105 2.07, O73 2.13, F110 1.94", "Ga124": "F127 1.72, F109 1.87, O114 1.83, O101 1.87"}, "gap_eV": {"r²SCAN+rVV10": 3.19, "HSE06-D3(BJ)": 4.46}, "dipole_e_Å": -0.48, "positions_Å": "Ga97 4.27 13.74 13.60; O102 1.35 11.76 13.66; O115 -0.17 13.72 14.86; Ga117 1.11 14.94 15.05; Ga124 4.48 10.82 15.21; Ga125 -0.06 11.77 14.98; F127 4.19 11.77 16.62; F129 -0.16 11.69 16.72"}, {"state": "GaF₃(CH₃CN)₂", "formula": "GaC₄H₆N₂F₃", "bonded_neighbours_Å": {"Ga1": "F2 1.76, F4 1.76, F3 1.76, N5 2.16, N11 2.16"}, "bader_charges_e": {"Ga1": 2.11, "F2": -0.76, "F3": -0.76, "F4": -0.76, "N5": -1.31, "N11": -1.31}, "homo_lumo_gap_eV": {"r²SCAN+rVV10": 6.77, "HSE06-D3(BJ)": 8.12}, "positions_Å": "Ga1 11.46 8.03 9.10; F2 11.21 9.13 10.45; F3 12.84 8.26 8.03; F4 10.33 6.71 8.81; N5 12.64 6.74 10.36; C6 13.25 6.05 11.04; C7 14.02 5.18 11.90; H8 15.05 5.13 11.54; H9 14.02 5.57 12.91; H10 13.59 4.18 11.89; N11 10.28 9.33 7.83; C12 9.67 10.02 7.15; C13 8.91 10.89 6.29; H14 9.46 11.08 5.37; H15 8.72 11.84 6.80; H16 7.96 10.42 6.04"}, {"state": "GaF₃", "formula": "GaF₃", "bonded_neighbours_Å": {"Ga1": "F4 1.72, F2 1.72, F3 1.72"}, "bader_charges_e": {"Ga1": 2.07, "F4": -0.69}}, {"state": "the surface without its Ga atom and 3 F, with its other metal atoms free to change sites", "formula": "Ga₄₇O₅₆F₂₉", "other_starts_relaxed_by_dft_lie_higher_by_eV": [0.27, 0.5], "bonded_neighbours_Å": {"Ga124": "O112 1.88, O114 1.89, O102 1.91, O103 1.95, F127 1.94", "O114": "Ga116 1.81, Ga124 1.89, Ga99 1.94", "O102": "Ga81 1.82, Ga98 1.89, Ga124 1.91", "Ga116": "F130 1.72, F126 1.92, O114 1.81, O90 1.85", "F127": "Ga125 1.87, Ga124 1.94", "Ga97": "O85 1.89, O111 1.89, O101 1.93, O105 2.02, O73 2.20, F126 1.94", "Ga98": "O86 1.87, O112 1.88, O102 1.89, O107 1.96, O74 1.98", "Ga125": "F128 1.86, F127 1.87, F110 1.90, F109 1.90, O103 2.02, O104 2.03"}, "gap_eV": {"r²SCAN+rVV10": 3.37, "HSE06-D3(BJ)": 4.61}, "dipole_e_Å": -0.31}]}, "run_times": ["r²SCAN+rVV10 relaxation in our DFT code, with the learned potential PET-MAD choosing the steps, 15 runs (132 to 148 atoms): 33 to 814 s each on 16 vCPUs (AMD EPYC, Intel Xeon).", "r²SCAN+rVV10 single point in our DFT code, with a search for lower electronic states, 15 runs (132 to 148 atoms): 56 to 270 s each on 16 vCPUs (AMD EPYC, Intel Xeon).", "search for low forms with the learned potential PET-MAD and D3(BJ), 5 runs (132 to 148 atoms): 1,974 to 3,755 s each on 16 vCPUs (AMD EPYC, Intel Xeon).", "search for low forms with the learned potential PET-MAD and D3(BJ), 3 runs (132 to 136 atoms): 1,759 to 1,982 s each on 32 vCPUs (AMD EPYC, Intel Xeon).", "rev-vdW-DF2 single point in our DFT code, with a search for lower electronic states, 5 runs (132 to 148 atoms): 44 to 122 s each on 16 vCPUs (AMD EPYC, AMD EPYC 9755, Intel Xeon).", "RPBE single point in our DFT code, with a search for lower electronic states, 5 runs (132 to 148 atoms): 32 to 311 s each on 16 vCPUs (AMD EPYC, Intel Xeon).", "HSE06-D3(BJ) single point in our DFT code, with a search for lower electronic states, 3 runs (132 to 136 atoms): 14 to 20 s each on one H200.", "ωB97M-V single point in our DFT code, with a search for lower electronic states, 3 runs (132 to 136 atoms): 28 to 46 s each on one H200.", "HSE06-D3(BJ) single point in our DFT code, with a search for lower electronic states, 2 runs (142 to 148 atoms): 20 to 23 s each on one H100.", "ωB97M-V single point in our DFT code, with a search for lower electronic states, 2 runs (142 to 148 atoms): 46 to 49 s each on one H100.", "search for a molecule's low forms with the learned potential OrbMol-v2, 3 runs (4 to 16 atoms): 13 to 49 s each on 8 vCPUs (AMD EPYC, Intel Xeon).", "r²SCAN+rVV10 relaxation of a molecule in our DFT code, with the learned potential OrbMol-v2 choosing the steps, 3 runs (4 to 16 atoms): 16 to 65 s each on 16 vCPUs (AMD EPYC).", "r²SCAN+rVV10 single point of a molecule in our DFT code, with a search for lower electronic states, 2 runs (4 to 6 atoms): 29 to 62 s each on 8 vCPUs (AMD EPYC, Intel Xeon).", "rev-vdW-DF2 single point of a molecule in our DFT code, with a search for lower electronic states, 2 runs (4 to 6 atoms): 20 to 24 s each on 8 vCPUs (AMD EPYC).", "RPBE single point of a molecule in our DFT code, with a search for lower electronic states, 2 runs (4 to 6 atoms): 10 to 12 s each on 8 vCPUs (AMD EPYC).", "HSE06-D3(BJ) single point of a molecule in our DFT code, with a search for lower electronic states, 2 runs (4 to 6 atoms): 23 to 26 s each on 8 vCPUs (AMD EPYC).", "a run of our DFT code that needed more memory (6 atoms): 226 s on 8 vCPUs (Intel Xeon).", "ωB97M-V single point of a molecule in our DFT code, with a search for lower electronic states (6 atoms): 77 s on 16 vCPUs (AMD EPYC).", "r²SCAN+rVV10 single point of a molecule in our DFT code, with a search for lower electronic states (16 atoms): 75 s on 16 vCPUs (Intel Xeon).", "rev-vdW-DF2 single point of a molecule in our DFT code, with a search for lower electronic states (16 atoms): 46 s on 16 vCPUs (Intel Xeon 6975P-C).", "RPBE single point of a molecule in our DFT code, with a search for lower electronic states (16 atoms): 36 s on 16 vCPUs (AMD EPYC).", "HSE06-D3(BJ) single point of a molecule in our DFT code, with a search for lower electronic states (16 atoms): 12 s on one H100.", "ωB97M-V single point of a molecule in our DFT code, with a search for lower electronic states (16 atoms): 25 s on one H100.", "ωB97M-V single point of a molecule in our DFT code, with a search for lower electronic states (4 atoms): 61 s on 8 vCPUs (AMD EPYC)."]}